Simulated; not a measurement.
{"material": "amorphous SiO₂/largely crystalline HfO₂ with an oxide layer of 75% Na and 25% Li", "family": "dipole layers between amorphous silica and largely crystalline hafnia", "design": {"dopant": "Li", "codopant": "Na", "share": 75}, "added_cations_1e14_per_cm2": {"Li": 1.81, "Na": 5.44}, "method": "Learned potentials made this structure. NEP89 quenched the two films, and PET-MAD relaxed them, and then, with every mass set to 25 u, melted the middle of the stack at 5000 K, held it at 3200 K for 4.5 ps, cooled it to 1400 K in 9 ps and then to 100 K, and relaxed it. r²SCAN at 500 eV (PAW, Γ point, dipole correction) then relaxed it for up to 12 steps, towards 0.12 eV/Å. Atoms tagged 0 stayed where the potentials put them, and those tagged 2 moved as one body. The undoped stacks' and crystalline oxides' values were calculated beforehand in the DFT code, with the same PAW files. A threshold shift is the vacuum step of a blank, which is the same stack with a layer of HfO₂, less this stack's.", "check_against_measurements": "This method missed its check: for six elements, differences between mean shifts were 0.32 V off, where 0.25 was allowed and predicting no change gives 0.44. That supports a large change's direction, and not its size. The other quantities are unchecked. No measured shift was compared for Li. No measured shift was compared for Na.", "limits": "There is no silicon channel, gate metal or fixed charge, and the layer was put at the interface by hand. The potentials have no explicit long-range electrostatics. PET-MAD's energies favour large dipoles more than r²SCAN's do, so it probably exaggerates differences between layers. The slab's free faces can set its gap. The melt's height is fixed by an assumed volume for each oxide, which the added thickness mostly repeats.", "note": "This is one small glass. Its step scatters from glass to glass by 0.6 to 1.2 V, depending on the layer, so only the mean of many is a prediction. A state's shares are as the DFT code divides it among the atoms, and another division would give other shares.", "zero_of_the_shifts": "The blank only adds HfO₂ to HfO₂, which should shift nothing, yet its vacuum step lies 0.26 ± 0.05 V from that of the stack with no layer, for an unknown cause. So the zero of these shifts is unsure by about that much, and those from the blank were mostly more negative than the measured ones.", "threshold_shift_of_all_cells_V": {"mean": -1.454, "standard_error": 0.088, "cells": 125, "mean_from_the_stack_with_no_layer": -1.189}, "r2SCAN": {"vacuum_step_hafnia_less_silica_eV": 0.447, "slab_gap_eV": 3.652, "highest_filled_state_shares": {"O": 0.93, "Si": 0.0, "Hf": 0.04, "Li": 0.0, "Na": 0.02}, "lowest_empty_state_shares": {"O": 0.68, "Si": 0.26, "Hf": 0.01, "Li": 0.0, "Na": 0.05}, "threshold_shift_V": -1.415, "largest_force_left_eV_per_angstrom": 0.108, "dopants": {"Li": {"effective_coordination_number": 2.02, "oxygen_bond_angstrom": 1.885, "share_of_its_oxygens_on_Si": 0.25, "share_of_its_oxygens_on_Hf": 0.75}, "Na": {"effective_coordination_number": 3.92, "oxygen_bond_angstrom": 2.363, "share_of_its_oxygens_on_Si": 0.38, "share_of_its_oxygens_on_Hf": 0.76}}, "Si_O_Si_bridges": 45, "oxygens_on_one_Si": 6, "O_O_bonds": 0}, "structure_from_the_learned_potentials": {"cell_angstrom": [10.5, 10.5, 28.0], "elements": "O O O Si O O Si O O Si Si Si O O Si Si O Si O Si O Si Si Si O O Si O Si O O O Si Si O O Si O O Si O O Si O O O O O O O O O O Si O Si Si O O Si O O O O O O O O Si O O O O Hf Hf O O O O O O O O Hf Hf O O Hf O O O Hf O O O O Hf Hf O O O O Hf O Hf O O O Hf O Hf Hf O O O O O Hf Hf Hf O O O Hf Hf O O Hf O Hf O O O Hf O Hf O O O O Hf O Hf O Li Na O O Na Na Na Na Li O Na O", "tags": "011011110011110001000010000011011101011110111101000011001110011110001010212112212221211212111111112222111222212212111221122122111222221121122211111111111111", "positions_angstrom": [[9.99, 1.163, 5.278], [8.863, 2.238, 12.11], [7.952, 10.317, 13.07], [6.334, 0.602, 7.068], [10.386, 8.504, 9.199], [9.442, 7.85, 11.409], [8.228, 3.694, 11.636], [3.145, 0.94, 11.574], [8.33, 4.993, 7.771], [7.31, 4.896, 9.035], [1.061, 2.879, 8.722], [4.134, 8.83, 9.583], [7.644, 8.771, 9.913], [0.221, 3.75, 9.783], [10.016, 8.405, 7.659], [2.273, 7.023, 6.888], [2.165, 5.665, 5.99], [7.884, 7.545, 10.925], [5.89, 4.426, 8.355], [10.462, 2.546, 6.068], [2.137, 4.033, 8.06], [7.879, 7.685, 5.845], [3.119, 4.778, 12.208], [8.198, 4.75, 6.154], [9.816, 9.944, 7.158], [5.176, 10.099, 6.516], [4.969, 8.501, 6.738], [7.59, 0.715, 6.05], [5.641, 3.556, 13.509], [7.458, 6.214, 10.035], [8.616, 7.689, 7.283], [4.317, 3.72, 12.47], [0.465, 4.701, 11.06], [10.256, 9.104, 10.687], [2.608, 6.528, 8.414], [7.707, 3.687, 10.074], [9.007, 10.452, 5.833], [1.58, 4.042, 12.073], [3.428, 5.091, 10.575], [6.698, 10.058, 9.918], [5.237, 9.638, 10.424], [3.49, 7.952, 6.294], [6.788, 9.13, 13.286], [1.237, 9.713, 11.026], [9.449, 10.497, 10.906], [5.572, 1.96, 13.788], [8.546, 9.016, 5.082], [9.498, 4.744, 11.784], [6.987, 0.029, 8.433], [0.841, 7.789, 6.938], [8.214, 6.169, 5.311], [1.482, 3.083, 5.707], [3.413, 7.711, 10.507], [8.335, 0.73, 11.8], [6.249, 7.796, 6.0], [5.566, 3.624, 6.956], [2.614, 6.379, 10.006], [6.938, 7.855, 12.197], [1.729, 1.641, 9.529], [2.477, 4.132, 6.475], [10.492, 2.224, 7.65], [6.951, 3.973, 12.546], [7.015, 0.837, 10.866], [3.053, 9.978, 9.204], [2.959, 6.029, 13.109], [5.664, 2.043, 7.268], [4.088, 3.887, 6.328], [4.992, 8.235, 8.327], [2.259, 0.324, 10.373], [6.736, 4.058, 5.907], [1.084, 6.144, 10.587], [9.41, 3.754, 5.724], [3.611, 0.376, 20.905], [1.243, 9.495, 15.345], [2.199, 5.632, 21.39], [2.811, 9.678, 14.143], [2.292, 9.055, 19.278], [8.819, 2.134, 22.869], [8.821, 9.13, 22.87], [2.305, 5.707, 19.19], [1.084, 0.383, 21.104], [6.335, 3.884, 21.105], [0.762, 9.134, 22.916], [8.935, 7.952, 15.344], [10.115, 0.382, 22.497], [9.737, 9.396, 16.491], [0.386, 0.772, 14.872], [2.2, 9.132, 21.39], [9.39, 6.003, 14.969], [8.82, 5.634, 22.872], [2.439, 3.562, 16.949], [9.4, 10.425, 18.174], [7.679, 0.436, 17.248], [5.615, 4.488, 14.768], [7.453, 5.696, 19.318], [4.81, 1.536, 18.04], [1.332, 7.444, 18.449], [6.793, 3.939, 18.649], [8.863, 7.377, 20.912], [3.57, 9.13, 22.863], [8.863, 0.378, 20.913], [0.761, 2.133, 22.917], [3.864, 0.739, 13.49], [2.258, 0.25, 16.866], [9.519, 4.908, 16.55], [6.336, 0.385, 21.104], [3.61, 3.88, 20.906], [1.082, 3.882, 21.102], [4.863, 7.382, 22.491], [5.321, 9.714, 13.255], [7.451, 9.134, 21.397], [2.198, 2.134, 21.389], [7.611, 9.151, 19.229], [6.009, 2.133, 22.918], [7.959, 7.006, 16.918], [10.204, 6.078, 18.097], [7.746, 4.097, 16.936], [4.862, 0.382, 22.49], [10.115, 3.882, 22.496], [1.302, 2.033, 16.197], [2.431, 2.099, 19.302], [1.084, 7.382, 21.103], [6.336, 7.384, 21.106], [3.142, 3.923, 18.701], [4.863, 3.882, 22.49], [6.01, 5.632, 22.918], [0.039, 8.361, 14.216], [6.314, 0.361, 18.638], [1.691, 7.869, 16.619], [7.45, 2.134, 21.396], [3.568, 2.131, 22.86], [3.57, 5.634, 22.861], [0.763, 5.631, 22.916], [10.115, 7.382, 22.496], [10.196, 8.607, 18.881], [8.592, 7.332, 18.754], [3.612, 7.378, 20.905], [4.988, 4.403, 18.154], [7.245, 2.12, 19.325], [8.86, 3.881, 20.913], [7.45, 5.633, 21.398], [6.009, 9.135, 22.918], [3.237, 0.288, 18.595], [10.452, 1.441, 17.687], [4.693, 7.888, 19.447], [4.492, 2.93, 16.034], [4.849, 9.516, 18.619], [2.796, 1.971, 14.596], [0.883, 6.314, 13.896], [3.998, 7.852, 13.583], [0.83, 2.153, 13.168], [8.694, 1.428, 15.422], [6.674, 5.497, 15.838], [7.166, 8.454, 14.674], [4.72, 2.927, 10.33], [10.414, 3.438, 15.654]]}, "structure_after_r2SCAN": {"cell_angstrom": [10.5, 10.5, 28.0], "elements": "O O O Si O O Si O O Si Si Si O O Si Si O Si O Si O Si Si Si O O Si O Si O O O Si Si O O Si O O Si O O Si O O O O O O O O O O Si O Si Si O O Si O O O O O O O O Si O O O O Hf Hf O O O O O O O O Hf Hf O O Hf O O O Hf O O O O Hf Hf O O O O Hf O Hf O O O Hf O Hf Hf O O O O O Hf Hf Hf O O O Hf Hf O O Hf O Hf O O O Hf O Hf O O O O Hf O Hf O Li Na O O Na Na Na Na Li O Na O", "tags": "011011110011110001000010000011011101011110111101000011001110011110001010212112212221211212111111112222111222212212111221122122111222221121122211111111111111", "positions_angstrom": [[9.99, 1.163, 5.278], [8.879, 2.206, 12.077], [8.13, 10.217, 13.041], [6.334, 0.602, 7.068], [10.408, 8.485, 9.187], [9.479, 7.849, 11.397], [8.265, 3.672, 11.62], [3.227, 0.814, 11.586], [8.33, 4.993, 7.771], [7.31, 4.896, 9.035], [1.08, 2.867, 8.742], [4.144, 8.811, 9.596], [7.654, 8.716, 9.887], [0.27, 3.719, 9.833], [10.016, 8.405, 7.659], [2.273, 7.023, 6.888], [2.165, 5.665, 5.99], [7.932, 7.51, 10.921], [5.89, 4.426, 8.355], [10.462, 2.546, 6.068], [2.137, 4.033, 8.06], [7.879, 7.685, 5.845], [3.21, 4.724, 12.174], [8.198, 4.75, 6.154], [9.816, 9.944, 7.158], [5.176, 10.099, 6.516], [4.969, 8.501, 6.738], [7.59, 0.715, 6.05], [5.701, 3.389, 13.457], [7.48, 6.197, 10.031], [8.616, 7.689, 7.283], [4.38, 3.65, 12.449], [0.512, 4.68, 11.119], [10.287, 9.092, 10.673], [2.608, 6.528, 8.414], [7.741, 3.676, 10.055], [9.007, 10.452, 5.833], [1.646, 4.02, 12.111], [3.457, 5.082, 10.56], [6.727, 10.004, 9.912], [5.262, 9.607, 10.442], [3.49, 7.952, 6.294], [7.059, 8.988, 13.391], [1.258, 9.694, 11.018], [9.466, 10.488, 10.811], [5.677, 1.766, 13.444], [8.546, 9.016, 5.082], [9.521, 4.721, 11.786], [6.987, 0.029, 8.433], [0.841, 7.789, 6.938], [8.214, 6.169, 5.311], [1.482, 3.083, 5.707], [3.427, 7.69, 10.502], [8.395, 0.69, 11.788], [6.249, 7.796, 6.0], [5.566, 3.624, 6.956], [2.627, 6.354, 10.012], [7.004, 7.791, 12.207], [1.753, 1.613, 9.532], [2.477, 4.132, 6.475], [10.492, 2.224, 7.65], [6.986, 3.954, 12.53], [7.04, 0.768, 10.884], [3.08, 9.965, 9.199], [3.161, 5.934, 13.14], [5.664, 2.043, 7.268], [4.088, 3.887, 6.328], [4.992, 8.235, 8.327], [2.285, 0.304, 10.379], [6.736, 4.058, 5.907], [1.106, 6.116, 10.591], [9.41, 3.754, 5.724], [4.012, -0.232, 20.958], [1.533, 9.072, 15.399], [2.6, 5.025, 21.443], [3.013, 9.308, 14.092], [2.681, 8.45, 19.312], [9.22, 1.526, 22.923], [9.222, 8.522, 22.924], [2.692, 5.137, 19.235], [1.484, -0.225, 21.158], [6.736, 3.276, 21.158], [1.162, 8.526, 22.97], [9.289, 7.472, 15.369], [10.516, -0.226, 22.55], [10.109, 8.826, 16.603], [0.695, 0.371, 15.051], [2.6, 8.525, 21.444], [9.847, 5.536, 15.005], [9.221, 5.026, 22.926], [2.809, 3.073, 17.041], [9.756, 9.825, 18.317], [8.059, -0.17, 17.339], [5.71, 4.117, 14.847], [7.864, 5.086, 19.358], [5.194, 0.941, 18.071], [1.714, 6.867, 18.47], [7.176, 3.331, 18.733], [9.264, 6.769, 20.966], [3.97, 8.522, 22.916], [9.264, -0.23, 20.967], [1.162, 1.526, 22.971], [3.997, 0.422, 13.493], [2.6, -0.281, 16.953], [9.761, 4.464, 16.597], [6.736, -0.223, 21.158], [4.011, 3.272, 20.96], [1.483, 3.275, 21.155], [5.264, 6.775, 22.545], [5.586, 9.542, 13.532], [7.852, 8.526, 21.451], [2.598, 1.526, 21.443], [8.005, 8.55, 19.278], [6.41, 1.525, 22.972], [8.343, 6.403, 16.944], [10.571, 5.514, 18.14], [8.026, 3.503, 16.96], [5.263, -0.226, 22.544], [10.516, 3.274, 22.549], [1.612, 1.533, 16.458], [2.824, 1.508, 19.337], [1.485, 6.774, 21.157], [6.737, 6.776, 21.16], [3.537, 3.359, 18.788], [5.264, 3.274, 22.544], [6.41, 5.024, 22.972], [0.365, 7.922, 14.268], [6.681, -0.233, 18.705], [2.043, 7.313, 16.623], [7.85, 1.526, 21.45], [3.969, 1.523, 22.914], [3.971, 5.026, 22.915], [1.164, 5.024, 22.97], [10.516, 6.774, 22.549], [10.586, 8.009, 18.959], [8.971, 6.745, 18.819], [4.013, 6.77, 20.959], [5.386, 3.83, 18.222], [7.637, 1.512, 19.381], [9.261, 3.273, 20.967], [7.851, 5.026, 21.452], [6.41, 8.527, 22.971], [3.625, -0.309, 18.667], [10.755, 0.903, 17.874], [5.077, 7.283, 19.51], [4.827, 2.414, 16.086], [5.232, 8.907, 18.681], [3.076, 1.576, 14.729], [1.587, 5.958, 14.643], [4.388, 7.588, 13.687], [1.015, 2.23, 13.607], [9.062, 1.106, 15.769], [6.745, 4.886, 16.131], [7.615, 8.215, 14.66], [5.11, 2.185, 10.846], [10.753, 2.97, 15.832]]}, "run_times": ["melt and quench of 2 cells with the learned potential PET-MAD, 64 runs (156 atoms): 2,071 to 7,393 s each on 4 vCPUs (AMD EPYC, Intel Xeon).", "r²SCAN relaxation, 126 runs (156 atoms): 105 to 1,042 s each on 16 vCPUs (AMD EPYC, Intel Xeon).", "HSE06 single point, 4 runs (156 atoms): 309 to 415 s each on 16 vCPUs (AMD EPYC)."]}